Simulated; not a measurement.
{"formula": "C12H13N3O2S", "space_group": "P-1", "property": "Bader charges", "method": {"name": "r²SCAN+rVV10, with Bader's analysis of the density", "program": "our DFT code", "known_error": "In our tests on over 100 crystals, our DFT code's and VASP's mean charges of an element differed by 0.01 e in the median, and by about 0.3 e at most, in perchlorates, where our DFT code's match a calculation with all the electrons."}, "notes": ["Sites are numbered by element in the order of the structure's list, and are given only where an element's atoms differ by 0.05 e or more.", "A Bader charge is not an oxidation state: in a salt it's usually smaller, and in an alloy it also counts how the atoms share the space.", "Our own script averages the atoms' charges, and gives any maximum of the density on a bond between two like atoms of a non-metal or metalloid to those atoms.", "The remaining notes are on the crystal's structure and ground state.", "In a crystal of molecules, the gap in r²SCAN+rVV10 was typically 35 to 45% narrower than by G₀W₀ in our tests."], "structure": {"cell": {"a": 6.563, "b": 8.307, "c": 11.289, "alpha": 97.73, "beta": 102.58, "gamma": 100.15}, "sites": [["C", "2i", 0.0242, 0.2836, 0.2194], ["C", "2i", 0.0174, 0.7027, 0.9051], ["C", "2i", 0.0706, 0.8597, 0.7453], ["C", "2i", 0.1512, 0.8313, 0.9955], ["C", "2i", 0.2045, 0.9881, 0.835], ["C", "2i", 0.2023, 0.8133, 0.1285], ["C", "2i", 0.2425, 0.975, 0.9588], ["C", "2i", 0.3477, 0.5015, 0.3099], ["C", "2i", 0.3379, 0.2768, 0.6055], ["C", "2i", 0.3408, 0.4639, 0.7727], ["C", "2i", 0.4583, 0.4492, 0.2229], ["C", "2i", 0.4578, 0.647, 0.3975], ["H", "2i", 0.0544, 0.4111, 0.0689], ["H", "2i", 0.0407, 0.8694, 0.6485], ["H", "2i", 0.0434, 0.7818, 0.373], ["H", "2i", 0.0614, 0.7523, 0.1547], ["H", "2i", 0.098, 0.4437, 0.388], ["H", "2i", 0.2769, 0.1, 0.8075], ["H", "2i", 0.2668, 0.9454, 0.3996], ["H", "2i", 0.2536, 0.1667, 0.5378], ["H", "2i", 0.2659, 0.9343, 0.1885], ["H", "2i", 0.2566, 0.5067, 0.8393], ["H", "2i", 0.3232, 0.7381, 0.1465], ["H", "2i", 0.3463, 0.0761, 0.0284], ["H", "2i", 0.3879, 0.3376, 0.1547], ["O", "2i", 0.1996, 0.6181, 0.5417], ["O", "2i", 0.4929, 0.1393, 0.404], ["N", "2i", 0.1512, 0.4179, 0.3108], ["N", "2i", 0.1849, 0.8525, 0.4324], ["N", "2i", 0.2355, 0.3285, 0.6881], ["S", "2i", 0.3379, 0.7457, 0.5039]], "relaxed_in": "r²SCAN+rVV10", "starting_structure": "a measured one from the Crystallography Open Database"}, "values": {"mean_charges_e": {"C": 0.14, "H": 0.15, "O": -1.4, "N": -1.38, "S": 3.24}, "charges_of_unlike_sites_e": {"C1": 0.37, "C2": -0.05, "C3": -0.01, "C4": 0.0, "C5": -0.03, "C6": -0.02, "C7": -0.03, "C8": 0.53, "C9": 0.6, "C10": 0.55, "C11": -0.01, "C12": -0.2, "H1": 0.03, "H2": 0.06, "H3": 0.51, "H4": 0.02, "H5": 0.5, "H6": 0.06, "H7": 0.48, "H8": 0.09, "H9": 0.04, "H10": 0.07, "H11": 0.02, "H12": 0.04, "H13": 0.08, "N1": -1.33, "N2": -1.49, "N3": -1.32}, "mean_basin_volumes_Å3": {"C": 10.2, "H": 5.8, "O": 17.1, "N": 14.9, "S": 5.4}}, "ground_state": {"method": "r²SCAN+rVV10", "program": "our DFT code", "energy_above_hull_meV_per_atom": 214, "magnetic_order": "none"}, "notes_on_the_results": {"notes": ["The basins leave out 3% of the cell, where the density is under 0.001 electrons per bohr³.", "The remaining notes are on the crystal's structure and ground state.", "Its volume ends 7% smaller than in the measured structure from which it began. The calculation leaves out thermal and zero-point expansion."]}, "run_times": {"this_property": ["Our DFT code, r²SCAN+rVV10 single point with Bader charges (62 atoms, 72 k-points): 64 s on 16 vCPUs (Intel Xeon)."]}}